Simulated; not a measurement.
{"formula": "C8H16Mn3N6O16", "space_group": "P-1", "property": "magnetocrystalline anisotropy and orbital moments", "method": {"name": "r²SCAN with spin–orbit coupling, in the projected form, by second variation, without the spins' canting", "program": "dft", "known_error": "On insulators with first-row d³ or high-spin d⁵ ions in our tests, it missed the measured anisotropy by up to 0.35 meV per magnetic atom. On eight of those in the DFT code, second variation missed by up to 0.13 meV, which was half of that crystal's measured value, and gave the wrong sign for one with a tiny anisotropy. r²SCAN has no unique form for spins that can tilt. On 60 random magnets with small cells, in the DFT code but with older PAW data and coarser k-meshes, the spin–orbit part in its multicollinear form, which we trust less, differed from the projected form's by a median of 21%, and had the other sign for 6."}, "notes": ["These values belong to the calculated collinear order, which may well not be the real one, and another order would have others.", "The anisotropy is for 0 K, and includes the dipolar energy.", "The remaining notes are on the crystal's structure and ground state.", "In our tests on oxides of divalent Mn or Ni, the gap in r²SCAN with a U was mostly too narrow, by up to 1.8 eV.", "r²SCAN+U+rVV10 can choose the wrong magnetic order, or give one to a crystal that really has none."], "caution": "Some of these results are doubtful; see the notes after them.", "values": {"anisotropy_constant_MJ_per_m3": 0.031, "anisotropy_energy_meV_per_magnetic_atom": 0.03, "easy_axis": "[0.13 1 0.20]", "hard_axis": "[1 −0.80 0.86]", "direction_is_clear_of_the_known_error": false, "spin_magnetisation_T": 0.12}, "structure": {"cell": {"a": 7.115, "b": 7.213, "c": 9.628, "alpha": 80.69, "beta": 88.3, "gamma": 76.74}, "sites": [["Mn", "1a", 0, 0, 0], ["Mn", "2i", 0.2793, 0.64, 0.4083], ["C", "2i", 0.3151, 0.481, 0.7331], ["C", "2i", 0.3644, 0.9017, 0.8253], ["C", "2i", 0.4192, 0.8053, 0.9713], ["C", "2i", 0.4483, 0.3571, 0.8439], ["O", "2i", 0.0275, 0.2639, 0.5932], ["O", "2i", 0.0475, 0.2717, 0.0315], ["O", "2i", 0.1507, 0.5673, 0.7626], ["O", "2i", 0.1957, 0.0068, 0.8103], ["O", "2i", 0.2076, 0.3805, 0.3476], ["O", "2i", 0.3209, 0.9065, 0.4656], ["O", "2i", 0.3878, 0.4887, 0.6099], ["O", "2i", 0.4835, 0.8734, 0.727], ["N", "2i", 0.2882, 0.8323, 0.0735], ["N", "2i", 0.3724, 0.7281, 0.1916], ["N", "2i", 0.4129, 0.3129, 0.9813], ["H", "2i", 0.0339, 0.6496, 0.9062], ["H", "2i", 0.0978, 0.1581, 0.6636], ["H", "2i", 0.1065, 0.2709, 0.5087], ["H", "2i", 0.0808, 0.4058, 0.3014], ["H", "2i", 0.176, 0.3027, 0.0247], ["H", "2i", 0.3034, 0.2962, 0.2963], ["H", "2i", 0.3737, 0.8983, 0.56], ["H", "2i", 0.3986, 0.9716, 0.3979]], "relaxed_in": "r²SCAN+U+rVV10 (U = 1.7 eV on Mn)", "starting_structure": "a measured one from the Crystallography Open Database"}, "ground_state": {"method": "r²SCAN+U+rVV10", "program": "dft", "energy_above_hull_meV_per_atom": 115, "magnetic_order": "ferrimagnetic", "kind_of_order_is_decided_in_this_method": false}, "notes_on_the_results": {"notes": ["In the calculated order, spins are opposed in all of the Mn2–Mn2 pairs at 3.65 Å and in half of the Mn1–Mn2 pairs at 4.58 Å. An element's sites are numbered as they come in the structure. The real crystal's pattern can be another.", "Spin–orbit coupling is added to the collinear state by second variation. In r²SCAN the spin moments within atomic spheres are Mn1 4.20, Mn2 ±4.22 μB. This calculation leaves out the U, so its moments and gap differ from the ground state's. Without spin–orbit coupling, and on a rough k-mesh, the gap is about 1.9 eV.", "The easiest direction comes out as [0.13 1 0.20]. Spins along [1 −0.01 −0.59] cost 0.0301 meV per magnetic atom more, and along [1 −0.80 0.86], the hardest, 0.0465. The barrier between the first two is K = 0.0305 MJ/m³. K is less than semilocal functionals usually miss by in an insulator, so which direction is easier isn't settled.", "In meV per magnetic atom, the energy along [1 −0.01 −0.59] less that along [0.13 1 0.20] is made of +0.0202 from spin–orbit coupling in second variation and +0.0099 from the dipolar fields between the atoms (without a sample's shape). Half the change in each element's spin–orbit energy is Mn +0.0245, C −0.0004, O −0.0047, N +0.0012, H +0.0000. That splits what two elements cause together equally between them, and would add up to the first part if second order were exact.", "Orbital moments projected on orthogonalised (Löwdin) atomic orbitals are all under 0.002 μB.", "The anisotropy field 2|K|/M would be 0.62 T and the hardness 1.60, but no field, magnetic hardness or energy product is given as a value, since K's sign isn't settled.", "The dipolar part is summed over the spin density of the run without spin–orbit coupling. It leaves out each atom's field on itself, taking an atom to be all the points that lie nearest to it. With touching spheres as the atoms, it would be +0.0067 meV per magnetic atom, in place of +0.0099.", "In its projected form, r²SCAN sees the spin density only along the direction that is being tested, so a tilt of the spins away from that direction has no exchange field. Symmetry lets the spins cant when they lie along some of these directions. The projected form leaves out the energy of that canting, which can exceed the whole anisotropy, and reverse its sign. Second variation in the multicollinear form, which includes canting but can also give an ion a false anisotropy, above all one of spin ½, would make the whole energy along [1 −0.01 −0.59] less that along [0.13 1 0.20] +0.043 meV per magnetic atom, in place of +0.030.", "The finest k-mesh has 192 points, with a smearing of 0.05 eV. The directions are compared by their free energies at that smearing. The PAW data and the cutoff, of 594 eV, are the defaults of the DFT code.", "The remaining notes are on the crystal's structure and ground state.", "The magnetic order is undecided, since the lowest states are too close to rank with confidence.", "The gap depends on the order: in r²SCAN+U+rVV10 and on the same k-points, another state, with opposed spins and no net moment, has a gap that is 0.09 eV wider."]}, "run_times": {"this_property": ["r²SCAN single point (49 atoms, 24 k-points, spin-polarised): 26 s on 8 vCPUs (Intel Xeon).", "NumPy and SciPy, dipolar sum over the spin density: 34 s on 8 vCPUs (Intel Xeon).", "r²SCAN single point with force-theorem magnetic anisotropy, continued from the converged state, 3 runs (49 atoms, 24 k-points, spin-polarised): from 75 s to 6.3 min (192-point k-mesh for the non-self-consistent bands) on 8 vCPUs (Intel Xeon), summing to 12 min.", "Together these used 1.8 vCPU-hours."]}}